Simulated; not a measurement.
{"formula": "K2NdErTe4", "space_group": "P2/m", "property": "relaxed structure and formation energy", "method": {"name": "r²SCAN+rVV10", "program": "our DFT code"}, "notes": ["A learned potential took the relaxation's first steps, and DFT finished it. No distortion of lower symmetry was looked for, except any that an order of spins or orbitals brings, so the crystal may be unstable against one.", "The values with spin–orbit coupling rest on a further run, with no atom moved. All the others leave it out. In our tests on six compounds, our DFT code and VASP differed by 0.01 eV per atom on average in the coupling's effect on the formation energy.", "The hull is built from a list of measured and predicted phases of these elements, in the same method. Most of those were relaxed by a learned potential and then loosely by DFT, which in a few left the potential's cell as it was.", "A label such as K1 counts that element's sites, in the structure's order.", "The formation energy is relative to bcc K, double hcp Nd, hcp Er (taken without spin, though weak 5d moments would lower that metal by about 20 meV per atom in r²SCAN with 4f frozen) and trigonal Te.", "Our list of phases has no other structure of this formula, so none was compared.", "Nd and Er are calculated as trivalent, with their 4f electrons held in the core, so those moments and levels are left out. Their PAW files are pslibrary's, regenerated with an added f projector that was set by agreement with VASP.", "Holding 4f in the core leaves false steps in formation energy from one lanthanide to the next. The energy above the hull mostly cancels these steps. A frozen 4f shell overstates the lanthanides' contraction. In our r²SCAN tests against measured cells, insulators' volumes were typically 2% too large with Pr or Nd and 1 to 2% too small with Dy to Tm, against 0.5% too large with Y, La or Lu.", "The gap in r²SCAN+rVV10 is typically 20 to 30% too narrow, by our tests.", "With spin–orbit coupling a gap in r²SCAN+rVV10 is usually too narrow, so it needn't be nearer the real one than the gap without.", "Its values with spin–orbit coupling are our DFT code's without it, plus the changes that VASP finds in r²SCAN, since our DFT code can't add it with our PAW files that hold 4f electrons in the core."], "structure": {"cell": {"a": 7.804, "b": 4.5, "c": 8.513, "beta": 107.76}, "sites": [["K", "1a", 0, 0, 0], ["K", "1e", 0.5, 0.5, 0], ["Nd", "1f", 0, 0.5, 0.5], ["Er", "1g", 0.5, 0, 0.5], ["Te", "2m", 0.2475, 0, 0.7161], ["Te", "2n", 0.2714, 0.5, 0.2885]], "relaxed_in": "r²SCAN+rVV10", "before_relaxation": {"source": "a calculated one from the Alexandria database", "space_group": "P2/m", "cell": {"a": 7.873, "b": 4.544, "c": 8.658, "beta": 107.62}, "sites": [["K", "1a", 0, 0, 0], ["K", "1e", 0.5, 0.5, 0], ["Nd", "1f", 0, 0.5, 0.5], ["Er", "1g", 0.5, 0, 0.5], ["Te", "2m", 0.246, 0, 0.7127], ["Te", "2n", 0.2721, 0.5, 0.2915]]}}, "values": {"formation_energy_eV_per_atom": -1.651, "energy_above_hull_meV_per_atom": 5, "band_gap_eV": 1.5, "gap_is_direct": true, "least_direct_gap_eV": 1.5, "density_g_per_cm3": 5.25, "volume_Å3_per_atom": 35.59, "magnetic_order_without_4f_moments": "none", "formation_energy_with_spin_orbit_eV_per_atom": -1.637, "band_gap_with_spin_orbit_eV": 1.2, "least_direct_gap_with_spin_orbit_eV": 1.2, "dimensions_of_bonding": 3, "is_polar": false, "nearest_neighbours_Å": {"Er–Te": 3.08, "Nd–Te": 3.16, "K–Te": 3.45}, "neighbours": {"K1": "6 Te at 3.52 Å [KTe₆ octahedron, angles 79 to 101°]", "K2": "6 Te at 3.45 Å [KTe₆ octahedron, angles 79 to 101°]", "Nd": "6 Te (4 at 3.16 and 2 at 3.17 Å) [NdTe₆ octahedron, angles 86 to 94°]", "Er": "6 Te (2 at 3.08 and 4 at 3.09 Å) [ErTe₆ octahedron, angles 86 to 94°]", "Te1": "1 Er at 3.08 Å, 2 Nd at 3.16 Å and 3 K (2 at 3.45 and 1 at 3.52 Å)", "Te2": "2 Er at 3.09 Å, 1 Nd at 3.17 Å and 3 K (1 at 3.45 and 2 at 3.52 Å)"}, "lowest_mixture_of_other_formulas": [{"formula": "KErTe2", "space_group": "R-3m", "share_of_atoms": 0.5, "formation_energy_eV_per_atom": -1.638, "structure_is_from": "the Materials Project"}, {"formula": "KNdTe2", "space_group": "R-3m", "share_of_atoms": 0.5, "formation_energy_eV_per_atom": -1.675, "structure_is_from": "the Materials Project"}], "energy_above_that_mixture_meV_per_atom": 5}, "notes_on_the_results": {"notes": ["Through its 6 Te, Nd shares edges with 2 Nd and 4 Er. Through its 6 Te, Er shares edges with 4 Nd and 2 Er. That count leaves out K.", "No moments survive from a start with parallel spins.", "The band gap is direct, at Γ. The conduction bands are as low at the zone-boundary point k = (0.5, 0.5, −0.5), to within 0.01 eV. Here k is in the reciprocal axes of the conventional cell.", "In VASP's r²SCAN, the gap with spin–orbit coupling is 1.23 eV, against 1.53 eV without it. Its band edges weren't searched for again with spin–orbit coupling, so its gap with that may be too wide."], "on_the_method": {"known_error": "On compounds with a large volume per atom in our tests, it missed measured formation enthalpies by 0.06 eV per atom and volumes by 1.7% on average. Its competing phases and elements may have used any of our builds. Put on one zero, their energies agreed within 0.13 meV per atom in nine of ten, but about one magnetic run in fifty ended in another state."}}, "run_times": {"relaxation_and_ground_state": ["The learned potential PET-OMat, first guess at the structure, which DFT may not use (8 atoms): 10 s on 4 vCPUs (Intel Xeon).", "Our DFT code, r²SCAN+rVV10 single point (8 atoms, 32 k-points, spin-polarised): 22 s on 4 vCPUs (Intel Xeon).", "Our DFT code, r²SCAN+rVV10 relaxation (8 atoms, 32 k-points, 6 steps): 31 s on 4 vCPUs (Intel Xeon).", "Our DFT code, r²SCAN+rVV10 relaxation (8 atoms, 140 k-points, 3 steps): 15 s on 16 vCPUs (Intel Xeon).", "Our DFT code, r²SCAN+rVV10 single point with band energies (8 atoms, 32 k-points, bands at 96 k-points): 11 s on 16 vCPUs (Intel Xeon).", "Our DFT code, r²SCAN+rVV10 single point with band energies (8 atoms, 32 k-points, bands at 21 k-points): 18 s on 4 vCPUs (Intel Xeon)."]}}